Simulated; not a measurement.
{"formula": "TiVAl6", "space_group": "P4/mmm", "property": "Bader charges", "method": {"name": "r²SCAN, with Bader's analysis of the density", "program": "our DFT code", "known_error": "In our tests on over 100 crystals, our DFT code's and VASP's mean charges of an element differed by 0.01 e in the median, and by about 0.3 e at most, in perchlorates, where our DFT code's match a calculation with all the electrons."}, "notes": ["Sites are numbered by element in the order of the structure's list, and are given only where an element's atoms differ by 0.05 e or more.", "A Bader charge is not an oxidation state: in a salt it's usually smaller, and in an alloy it also counts how the atoms share the space.", "Our own script averages the atoms' charges, and gives any maximum of the density on a bond between two like atoms of a non-metal or metalloid to those atoms.", "Electrons between the atoms, as in an electride, count as an atom's unless the density has a maximum there.", "The remaining notes are on the crystal's structure and ground state.", "r²SCAN can give a metal moments that are too large, or that the real one lacks, and can choose the wrong order."], "caution": "The crystal's structure or ground state is in some doubt; see the notes after the results.", "values": {"mean_charges_e": {"Ti": 0.87, "V": 0.29, "Al": -0.19}, "charges_of_unlike_sites_e": {"Al1": -0.31, "Al2": -0.18, "Al3": -0.17}, "mean_basin_volumes_Å3": {"Ti": 12.3, "V": 13.7, "Al": 16.0}}, "structure": {"cell": {"a": 3.967, "c": 7.754}, "sites": [["Ti", "1a", 0, 0, 0], ["V", "1b", 0, 0, 0.5], ["Al", "1c", 0.5, 0.5, 0], ["Al", "1d", 0.5, 0.5, 0.5], ["Al", "4i", 0, 0.5, 0.2569]], "relaxed_in": "r²SCAN", "starting_structure": "a calculated one from the Alexandria database"}, "ground_state": {"method": "r²SCAN", "program": "our DFT code", "energy_above_hull_meV_per_atom": 74, "magnetic_order": "ferromagnetic"}, "notes_on_the_results": {"notes": ["The remaining notes are on the crystal's structure and ground state.", "Another structure of this formula, one built by analogy with a form of TiTaAl₆, in space group P4/mmm too but with its atoms arranged differently, lies 66 meV per atom below the crystal."]}, "run_times": {"this_property": ["Our DFT code, r²SCAN single point with Bader charges (8 atoms, 784 k-points, spin-polarised): 35 s on 4 vCPUs (AMD EPYC)."]}}